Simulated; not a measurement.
{"property": "binding energies and charge levels of a defect pair", "host": "monoclinic ZrO₂", "formula": "ZrO2", "space_group": "P2_1/c", "defect": "Ge on a site of Zr next to Sr on a site of Zr", "symbol": "Ge_Zr–Sr_Zr", "method": "The defects' values and the gaps are calculated by DFT, and not measured. The main ones are the hybrid HSE06's, with PBE0's and r²SCAN's beside them where those were obtained. The program is the DFT code, a plane-wave PAW code, at 420 eV, with one mean-value k-point in each supercell. In every functional the cell is held at r²SCAN's lattice, and the host's sites and the distances between them are r²SCAN's. At each charge r²SCAN relaxed many starts in the small cell (sites, bonds made or broken, spins and random moves), and the best of those in the main cell. HSE06 then relaxed the best few at the charges that might be stable, with further starts where a carrier might settle on one atom. PBE0, whose gap is wider, relaxed HSE06's lowest states again. Charged cells have Kumagai and Oba's correction (Phys. Rev. B 89, 195205), by our own code, with the static permittivity. Band edges are the perfect crystal's in the same functional, a hybrid's from a coarse mesh plus r²SCAN's change to a fine one, and they aren't shifted to the measured gap. As a check of the size, r²SCAN's lowest structures were relaxed again in the large cell. There is no spin–orbit coupling, dispersion term or vibrational energy. Each run's spin is collinear and fixed. Open shells with no net spin were tried only on dangling bonds in a covalent crystal, or where some moments had turned over by themselves. Holes on separate anions were mostly tried only with parallel spins, so their net spin is undecided.", "known_error": "Against 60 measured levels of pairs, most of them in Si and none a deep one in an oxide, this method's HSE06 missed by 0.09 eV on average and by at most 0.42, so close levels or spins may be in the wrong order, and 14 of the 60 came out metastable or at or beyond a band's edge. Against 18 measured binding energies HSE06 missed by 0.21 eV on average and by at most 0.74, nearly always binding too strongly. Other functionals' values weren't checked against measurements. Levels in wide-gap oxides and nitrides are probably less sure, since they move with the share of exact exchange. The large cell moved about 95% of r²SCAN's levels and bindings by 0.09 eV or less, though it tends to move a layered host's further. Searching 61 defects again, with three times the random moves, found a lower state in HSE06 for 5 of them, by 0.2 to 0.5 eV, and at 7 of 183 stable charges.", "definitions": "The two parts are nearest neighbours of their kinds of site, and an interstitial lies beside its partner or on an atom beside it. A binding energy is the separate parts' energy less the pair's, so it's positive where they attract. At a fixed charge the parts share it in the cheapest way that their counted states allow, which may leave a hole (h⁺) or an electron (e⁻) to the crystal. At a given Fermi level each has its own stable charge, and electrons come and go at that level. A neutral defect is the lowest of its neutral state and its charged ones with their carriers given to the crystal, at the band's edge or self-trapped. Each charge has the lowest sites, shape and spin that were found for it, so a level may join states on unlike sites. Levels are thermodynamic. Stable charges, structures and unlabelled values are HSE06's. A level at or just beyond an edge is of a localised state, and may lie inside the real gap, above all where HSE06's is too narrow. Another functional's values are for the same charges, from its own valence band, and may lie outside its own gap. They're left out where no such state was obtained in it, or its lowest isn't counted. A state isn't counted if a carrier has over 30% of its weight spread on the far half of the atoms, so shallow, hydrogen-like levels are missing, and such a donor or acceptor shows as charged across the gap. Nor is one in which the host breaks down at an extreme charge, by joining its anions with more holes than the parts bring or by further atoms leaving their sites, though most that have a milder charge's shape do count, as do most pairs with v_O at +2. Such states weren't searched in full. A state's energy is its cell's less the perfect cell's, with its electrons exchanged at the valence band's top and no reservoir for its atoms. Its nearest atoms are in Å from its middle. An atom's moment is the spin in its share of the cell, which can be a neighbour's dangling bond's. A small v is a vacancy.", "notes_with_values_in_HSE06_unless_they_name_another_method": ["Some of these results are doubtful; see the notes after them."], "band_gap_eV": {"HSE06": 5.21, "PBE0": 5.97, "r2SCAN": 4.16}, "binding_energies": {"at_fixed_charge": [{"reaction": "Ge_Zr(+1) + Sr_Zr(0) → Ge_Zr–Sr_Zr(+1)", "binding_eV": {"HSE06": 1.12, "r2SCAN": 1.12}}, {"reaction": "Ge_Zr(0) + Sr_Zr(0) → Ge_Zr–Sr_Zr(0)", "binding_eV": {"HSE06": 1.21, "PBE0": 1.21, "r2SCAN": 1.2, "r2SCAN_in_the_large_cell": 1.16}}, {"reaction": "Ge_Zr(0) + Sr_Zr(-2) → Ge_Zr–Sr_Zr(-2)", "binding_eV": {"HSE06": 0.63, "PBE0": 0.63, "r2SCAN": 0.64, "r2SCAN_in_the_large_cell": 0.6}}, {"reaction": "Ge_Zr(-2) + Sr_Zr(-2) → Ge_Zr–Sr_Zr(-4)", "binding_eV": {"HSE06": -0.42, "PBE0": -0.42, "r2SCAN": -0.41, "r2SCAN_in_the_large_cell": -0.44}}], "by_fermi_level_in_HSE06": [{"fermi_level": "the host's own trapped hole's", "reaction": "Ge_Zr(+1) + Sr_Zr(+2) + 2 e⁻ → Ge_Zr–Sr_Zr(+1)", "binding_eV": {"HSE06": 0.77}}, {"fermi_level": "mid-gap", "reaction": "Ge_Zr(0) + Sr_Zr(-2) → Ge_Zr–Sr_Zr(-2)", "binding_eV": {"HSE06": 0.63}}, {"fermi_level": "the conduction band's bottom", "reaction": "Ge_Zr(-2) + Sr_Zr(-2) → Ge_Zr–Sr_Zr(-4)", "binding_eV": {"HSE06": -0.42}}], "between_neutral_defects_in_HSE06": {"binding_eV": {"HSE06": 1.21}, "with_their_carriers_in_the_crystal": []}, "further_apart_in_r2SCAN": {"charge": -2, "about": "Some pairings beyond nearest neighbours, on the nearest pair's kinds of site, each relaxed once at its spin, with no search. A negative energy means that it's bound more strongly.", "pairings": [{"sites_apart_Å": 4.56, "energy_above_the_nearest_pair_eV": {"r2SCAN": 0.67}}]}}, "stable_charges_in_HSE06": [1, 0, -2, -4], "charge_transition_levels": [{"transition": "(+1/0)", "above_valence_band_eV": {"HSE06": 0.49, "r2SCAN": -0.05}, "below_conduction_band_in_HSE06_eV": 4.71}, {"transition": "(0/-2)", "above_valence_band_eV": {"HSE06": 1.57, "PBE0": 1.96, "r2SCAN": 0.8, "r2SCAN_in_the_large_cell": 0.81}, "below_conduction_band_in_HSE06_eV": 3.64}, {"transition": "(-2/-4)", "above_valence_band_eV": {"HSE06": 4.23, "PBE0": 4.62, "r2SCAN": 3.56, "r2SCAN_in_the_large_cell": 3.57}, "below_conduction_band_in_HSE06_eV": 0.97}], "levels_of_metastable_charges_between": [{"transition": "(0/-1)", "above_valence_band_eV": {"HSE06": 1.71, "r2SCAN": 0.77}, "below_conduction_band_in_HSE06_eV": 3.5}, {"transition": "(-1/-2)", "above_valence_band_eV": {"HSE06": 1.44, "r2SCAN": 0.83}, "below_conduction_band_in_HSE06_eV": 3.77}, {"transition": "(-2/-3)", "above_valence_band_eV": {"HSE06": 4.59, "r2SCAN": 3.87}, "below_conduction_band_in_HSE06_eV": 0.62}, {"transition": "(-3/-4)", "above_valence_band_eV": {"HSE06": 3.88, "r2SCAN": 3.25}, "below_conduction_band_in_HSE06_eV": 1.33}], "parts_alone": {"Ge_Zr": {"stable_charges_in_HSE06": [1, 0, -2], "charge_transition_levels": [{"transition": "(+1/0)", "above_valence_band_eV": {"HSE06": 0.58, "PBE0": 0.96, "r2SCAN": 0.04, "r2SCAN_in_the_large_cell": 0.03}, "below_conduction_band_in_HSE06_eV": 4.63}, {"transition": "(0/-2)", "above_valence_band_eV": {"HSE06": 3.71, "PBE0": 4.09, "r2SCAN": 3.04, "r2SCAN_in_the_large_cell": 3.05}, "below_conduction_band_in_HSE06_eV": 1.5}], "levels_of_metastable_charges_between": [{"transition": "(0/-1)", "above_valence_band_eV": {"HSE06": 3.96, "PBE0": 4.35, "r2SCAN": 3.24, "r2SCAN_in_the_large_cell": 3.25}, "below_conduction_band_in_HSE06_eV": 1.25}, {"transition": "(-1/-2)", "above_valence_band_eV": {"HSE06": 3.46, "PBE0": 3.84, "r2SCAN": 2.84, "r2SCAN_in_the_large_cell": 2.84}, "below_conduction_band_in_HSE06_eV": 1.75}]}, "Sr_Zr": {"stable_charges_in_HSE06": [2, 0, -2], "charge_transition_levels": [{"transition": "(+2/0)", "above_valence_band_eV": {"HSE06": 0.35, "PBE0": 0.72}, "below_conduction_band_in_HSE06_eV": 4.86}, {"transition": "(0/-2)", "above_valence_band_eV": {"HSE06": 1.28, "PBE0": 1.67, "r2SCAN": 0.52, "r2SCAN_in_the_large_cell": 0.53}, "below_conduction_band_in_HSE06_eV": 3.93}], "levels_of_metastable_charges_between": [{"transition": "(+2/+1)", "above_valence_band_eV": {"HSE06": 0.53, "PBE0": 0.91}, "below_conduction_band_in_HSE06_eV": 4.68}, {"transition": "(+1/0)", "above_valence_band_eV": {"HSE06": 0.17, "PBE0": 0.54, "r2SCAN": -0.39, "r2SCAN_in_the_large_cell": -0.35}, "below_conduction_band_in_HSE06_eV": 5.03}, {"transition": "(0/-1)", "above_valence_band_eV": {"HSE06": 1.52, "PBE0": 1.9, "r2SCAN": 0.61, "r2SCAN_in_the_large_cell": 0.63}, "below_conduction_band_in_HSE06_eV": 3.69}, {"transition": "(-1/-2)", "above_valence_band_eV": {"HSE06": 1.05, "PBE0": 1.43, "r2SCAN": 0.42, "r2SCAN_in_the_large_cell": 0.43}, "below_conduction_band_in_HSE06_eV": 4.16}]}}, "states": [{"method": "HSE06", "charge": 1, "stable_for_fermi_levels_eV": [0.0, 0.49], "net_spin_μB": 1, "structure": "One O lies between the sites, with 1 O at 1.44 Å, 1 Ge at 1.92 Å, 2 Zr at 2.31 to 2.86 Å and 1 Sr at 2.92 Å. One Sr lies 0.32 Å from a 7-fold site of Zr, with 7 O at 2.31 to 2.92 Å. One Ge lies 0.50 Å from a 7-fold site of Zr, with 5 O at 1.78 to 1.92 Å. A 3-fold site of O is empty, 1.16 Å from the O, 1.77 Å from the Sr and 2.44 Å from the Ge. Its largest moments, in μB, are 0.73 on O and 0.22 on O.", "energy_eV": {"HSE06": 542.335}, "of_which_Kumagai_Oba_correction_eV": 0.001, "nearest_atoms": ["O 0.90 0.03 0.45", "Sr -1.67 -1.25 -0.07", "Ge 0.93 1.59 -0.67", "O 2.10 -0.03 1.25", "O -0.72 2.25 -0.67", "O 2.03 2.66 -1.66", "O 0.27 0.51 -2.06", "O 1.69 2.49 0.83", "Zr 0.59 -1.12 2.43", "O -2.69 0.20 -1.55", "O -0.75 -3.36 -0.59", "O -1.04 -2.13 2.07", "O -3.09 0.22 1.25", "O -3.03 -2.57 -1.75", "O 2.73 -0.03 -1.50", "O -3.51 -2.62 1.07", "O -0.60 0.48 2.90", "O 1.67 -2.61 1.00", "Zr 3.28 -1.49 -0.07", "O -0.20 -5.51 0.27"], "next_state_found": {"method": "HSE06", "higher_by_eV": {"HSE06": 1.09}, "net_spin_μB": 3, "structure": "One Sr lies 0.37 Å from a 7-fold site of Zr, with 7 O at 2.30 to 2.62 Å. One Ge lies 0.42 Å from a 7-fold site of Zr, with 5 O at 1.80 to 1.94 Å. Those two atoms are 3.77 Å apart. Its largest moments, in μB, are 0.84 on O, 0.70 on O, 0.51 on O, 0.46 on O and 0.28 on O."}}, {"method": "HSE06", "charge": 0, "stable_for_fermi_levels_eV": [0.49, 1.57], "net_spin_μB": 0, "structure": "One O lies between the sites, with 1 O at 1.44 Å, 1 Ge at 1.92 Å, 2 Zr at 2.30 to 2.86 Å and 1 Sr at 2.92 Å. One Ge lies 0.49 Å from a 7-fold site of Zr, with 5 O at 1.78 to 1.92 Å. One Sr lies 0.31 Å from a 7-fold site of Zr, with 7 O at 2.28 to 2.92 Å. A 3-fold site of O is empty, 1.15 Å from the O, 2.44 Å from the Ge and 1.78 Å from the Sr.", "energy_eV": {"HSE06": 542.827}, "of_which_Kumagai_Oba_correction_eV": 0, "nearest_atoms": ["O 0.90 0.03 0.46", "Ge 0.95 1.58 -0.68", "Sr -1.67 -1.25 -0.06", "O 2.10 -0.02 1.25", "O -0.70 2.25 -0.68", "O 2.03 2.68 -1.67", "O 0.27 0.51 -2.07", "O 1.70 2.49 0.82", "O -0.65 -3.15 -0.78", "Zr 0.59 -1.13 2.42", "O -2.69 0.21 -1.56", "O -1.05 -2.13 2.08", "O -3.11 0.24 1.26", "O 2.70 0.02 -1.48", "O -3.08 -2.55 -1.74", "O -3.52 -2.62 1.08", "O -0.60 0.48 2.89", "O 1.66 -2.59 1.00", "Zr 3.26 -1.49 -0.08"], "next_state_found": {"method": "HSE06", "higher_by_eV": {"HSE06": 0.25}, "net_spin_μB": 0, "structure": "One O lies between the sites, with 1 O at 1.44 Å, 2 Zr at 2.17 to 2.26 Å and 1 Sr at 2.47 Å. One Ge lies 0.37 Å from a 7-fold site of Zr, with 5 O at 1.80 to 2.03 Å. One Sr lies on a 7-fold site of Zr, with 7 O at 2.31 to 2.54 Å. A 3-fold site of O is empty, 1.71 Å from the O, 2.45 Å from the Ge and 1.83 Å from the Sr."}}, {"method": "HSE06", "charge": -1, "stable_for_fermi_levels_eV": null, "net_spin_μB": 1, "structure": "One Ge lies 0.33 Å from a 7-fold site of Zr, with 6 O at 1.85 to 2.05 Å. One Sr lies 0.31 Å from a 7-fold site of Zr, with 7 O at 2.29 to 2.57 Å. Those two atoms are 3.81 Å apart. Its largest moments, in μB, are 0.50 on O and 0.48 on O.", "energy_eV": {"HSE06": 544.533}, "of_which_Kumagai_Oba_correction_eV": 0.166}, {"method": "HSE06", "charge": -2, "stable_for_fermi_levels_eV": [1.57, 4.23], "net_spin_μB": 0, "structure": "One Ge lies on a 7-fold site of Zr, with 6 O at 1.80 to 2.04 Å. One Sr lies on a 7-fold site of Zr, with 7 O at 2.30 to 2.54 Å. Those two atoms are 3.77 Å apart.", "energy_eV": {"HSE06": 545.969}, "of_which_Kumagai_Oba_correction_eV": 0.497, "nearest_atoms": ["Ge 1.34 1.29 -0.27", "Sr -1.34 -1.29 0.27", "O 0.65 -0.04 0.72", "O -0.24 2.28 -0.43", "O 2.12 2.36 1.16", "O 0.64 0.51 -1.92", "O 2.43 2.67 -1.32", "O 2.89 0.15 -0.95", "O -0.27 -3.19 -0.46", "O -2.32 0.20 -1.24", "O -0.61 -2.17 2.37", "O -2.75 0.23 1.61", "O -3.16 -2.64 1.42", "O -2.71 -2.59 -1.43", "O 2.88 -0.17 1.87"], "next_state_found": {"method": "HSE06", "higher_by_eV": {"HSE06": 0.29}, "net_spin_μB": 0, "structure": "One Ge lies on a 7-fold site of Zr, with 6 O at 1.85 to 2.35 Å. One Sr lies on a 7-fold site of Zr, with 7 O at 2.28 to 2.64 Å. Those two atoms are 4.03 Å apart."}}, {"method": "HSE06", "charge": -3, "stable_for_fermi_levels_eV": null, "net_spin_μB": 1, "structure": "One Ge lies 0.33 Å from a 7-fold site of Zr, with 3 O at 1.78 to 1.91 Å. One Sr lies on a 7-fold site of Zr, with 7 O at 2.30 to 2.49 Å. Those two atoms are 3.65 Å apart. Its largest moments, in μB, are 0.46 on Ge and 0.10 on O.", "energy_eV": {"HSE06": 550.556}, "of_which_Kumagai_Oba_correction_eV": 0.919}, {"method": "HSE06", "charge": -4, "stable_for_fermi_levels_eV": [4.23, 5.21], "net_spin_μB": 0, "structure": "One Ge lies 0.37 Å from a 7-fold site of Zr, with 3 O at 1.84 to 2.05 Å. One Sr lies on a 7-fold site of Zr, with 7 O at 2.28 to 2.52 Å. Those two atoms are 3.81 Å apart.", "energy_eV": {"HSE06": 554.437}, "of_which_Kumagai_Oba_correction_eV": 1.548, "nearest_atoms": ["Ge 1.27 -1.39 -0.25", "Sr -1.27 1.39 0.25", "O -0.36 -0.57 -0.47", "O 0.43 -2.96 0.57", "O 0.86 -2.05 -2.14", "O 0.69 2.47 0.69", "O -2.11 2.96 -1.28", "O -0.47 0.62 2.41", "O -2.55 3.01 1.57", "O -3.01 0.09 1.39", "O -2.59 0.18 -1.52", "O 3.40 -2.59 -1.30", "O 2.88 0.43 -1.44", "O 2.42 0.34 1.48", "O 2.89 -2.51 1.69"], "next_state_found": {"method": "HSE06", "higher_by_eV": {"HSE06": 0.12}, "net_spin_μB": 0, "structure": "One Sr lies on a 7-fold site of Zr, with 7 O at 2.30 to 2.48 Å. One Ge lies 0.31 Å from a 7-fold site of Zr, with 3 O at 1.92 to 1.96 Å. Those two atoms are 3.14 Å apart."}}], "search": {"charges_tried": [-6, -5, -4, -3, -2, -1, 0, 1, 2], "r2SCAN_relaxations_in_the_small_cell": 582, "r2SCAN_relaxations_in_the_main_cell": 66, "HSE06_relaxations": 35}, "host_crystal": {"lattice": "relaxed in r²SCAN", "primitive_cell_Å": ["5.1540 0.0000 -0.0098", "0.0000 5.2256 0.0000", "-0.8618 0.0000 5.2606"], "atoms_Å": ["Zr 0.9036 0.2201 1.5249", "Zr 3.3885 5.0055 3.7259", "Zr 3.8195 2.8328 1.0956", "Zr 0.4727 2.3927 4.1552", "O -0.1904 3.8812 2.7459", "O 4.4826 1.3444 2.5049", "O 4.0516 1.2684 5.1352", "O 0.2405 3.9572 0.1156", "O 1.6574 0.8734 3.4432", "O 2.6348 4.3522 1.8076", "O 2.2039 3.4861 4.4379", "O 2.0883 1.7394 0.8129"], "static_permittivity_in_r2SCAN_xx_yy_zz": [22.5, 21.0, 16.8], "supercells": {"small": {"atoms": 72, "nearest_image_Å": 9.6}, "main": {"atoms": 144, "nearest_image_Å": 12.5, "matrix": [[-1, -2, -1], [1, -2, 1], [-2, 1, 1]], "k_point": [0.23, -0.23, 0.208]}, "large": {"atoms": 288, "nearest_image_Å": 16}}}, "notes_on_the_results": {"notes_with_values_in_HSE06_unless_they_name_another_method": ["Ge_Zr–Sr_Zr(+1) has more of the host's atoms off their sites than at -2, so its further carriers may be held by the rearranged host as much as by the defect.", "Ge_Zr–Sr_Zr(+1) wasn't searched in full, and its shape wasn't carried to further charges.", "Ge_Zr–Sr_Zr(0) has more of the host's atoms off their sites than at -2, so its further carriers may be held by the rearranged host as much as by the defect.", "Ge_Zr–Sr_Zr(+2) has a state in which atoms of the host have joined or left their sites to take the further holes, which isn't counted. It would lie under the less positive charges for a Fermi level below 0.80 eV.", "Sr_Zr(+2) has more bonds between the host's anions than at -2, so its further holes may be held by the rearranged host as much as by the defect.", "Sr_Zr(0) has more of the host's atoms off their sites than at -2, so its further carriers may be held by the rearranged host as much as by the defect.", "Sr_Zr(+1) has a state in which atoms of the host have joined or left their sites to take the further holes, which isn't counted. It would lie under the less positive charges for a Fermi level below 0.81 eV.", "Sr_Zr(+2) has a state in which atoms of the host have joined or left their sites to take the further holes, which isn't counted. It would lie under the less positive charges for a Fermi level below 0.77 eV. The state that is given lies 0.84 eV above it.", "In HSE06 the host traps a hole by itself, 0.17 eV from the band's edge, so a further one that a defect holds no more than 0.05 eV deeper isn't counted."]}, "run_times": ["search of many r²SCAN relaxations, four at a time, in the small cell, 12 runs (72 atoms): 766 to 2,269 s each on 16 vCPUs (AMD EPYC, Intel Xeon).", "r²SCAN relaxation, in the main cell, 68 runs: 39 to 333 s each on 8 vCPUs (AMD EPYC, Intel Xeon).", "HSE06 band edges, in the primitive cell (12 atoms): 15 s on 32 vCPUs (AMD EPYC).", "r²SCAN band edges, in the primitive cell, 2 runs (12 atoms): 4 to 33 s each on 32 vCPUs (AMD EPYC).", "HSE06 relaxation, in the main cell, 36 runs: 7 to 38 s each on one H100.", "r²SCAN relaxation, in the large cell, 5 runs: 4 to 12 s each on one H100.", "PBE0 relaxation, in the main cell, 5 runs: 5 to 19 s each on one H100.", "PBE0 band edges, in the primitive cell (12 atoms): 13 s on 32 vCPUs (AMD EPYC)."]}